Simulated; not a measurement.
{"formula": "Ba2MgSb2", "space_group": "Cmc2_1", "property": "band gap", "method": {"name": "HSE06, without phonons or spin–orbit coupling, but for the values that name the coupling", "program": "dft", "known_error": "In our tests on 150 semiconductors to which it gave 1 to 4 eV, HSE06 missed the measured gap by 0.3 eV on average, and was up to about 1 eV too narrow in ionic ones."}, "notes": ["HSE06's band edges were sought on its k-mesh, at points where the ground state's bands lie at or near their edges, and where its own levels pointed to a narrower gap. So a place that symmetry doesn't fix is usually taken from those bands, and is only rough.", "The change that spin–orbit coupling makes to the gap is from HSE06 made self-consistent with it.", "In our tests on 16 gaps under 4 eV, HSE06 with the coupling was 0.2 eV narrower than measured on average, and it can be 1 eV narrower in an ionic crystal.", "Coordinates of k are in the reciprocal axes of the conventional cell."], "values": {"band_gap_eV": 1.2, "gap_type": "indirect", "valence_top_at": "Γ", "conduction_bottom_at": "zone-boundary point k = (0, 1, 0)", "least_direct_gap_eV": 1.47, "least_direct_gap_at": "near k = (0.02, 0.94, 0)", "band_gap_with_spin_orbit_eV": 1.04, "least_direct_gap_with_spin_orbit_eV": 1.29}, "structure": {"cell": {"a": 4.901, "b": 18.34, "c": 8.477}, "sites": [["Ba", "4a", 0, 0.0351, 0], ["Ba", "4a", 0, 0.2049, 0.3244], ["Mg", "4a", 0, 0.408, 0.1448], ["Sb", "4a", 0, 0.1673, 0.7211], ["Sb", "4a", 0, 0.4393, 0.7956]], "relaxed_in": "r²SCAN+rVV10", "starting_structure": "a calculated one from the Open Quantum Materials Database"}, "ground_state": {"method": "r²SCAN+rVV10", "program": "dft", "energy_above_hull_meV_per_atom": 5, "band_gap_eV": 0.98, "band_gap_with_spin_orbit_eV": 0.84, "magnetic_order": "none"}, "notes_on_the_results": {"notes": ["The remaining notes are on the crystal's structure and ground state.", "The crystal lies 5 meV per atom above another structure of this formula, one built by analogy with a form of Ba₂ZnSb₂, in space group Ibam."]}, "run_times": {"this_property": ["HSE06 single point with band energies, 2 runs (10 atoms): 13 s (12 k-points, bands at 1 k-point) and 50 s (48 k-points, bands at 3 k-points) on 16 vCPUs (AMD EPYC).", "HSE06+SOC single point with band energies (10 atoms, 12 k-points, bands at 1 k-point): 1.9 min on 16 vCPUs (AMD EPYC).", "Together these used 47 vCPU-minutes."]}}